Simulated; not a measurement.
{"formula": "Tl3YU2Se6", "space_group": "C2/m", "property": "refractive index and optical absorption", "method": {"name": "r²SCAN+rVV10 by independent particles, moved to HSE06's gap, without excitons, local fields, phonons or spin–orbit coupling", "program": "dft", "known_error": "We have no test on magnets, and in our tests on 54 other crystals with direct gaps over 1.2 eV, it missed the refractive index measured below the gap by 3% on average."}, "notes": ["Spin–orbit coupling, which is left out, splits a partly filled f shell, and may change the gap and this spectrum markedly.", "The onsets share the error of HSE06's gap. We have no test on such magnets, and in our tests on four magnetic dioxides of actinides HSE06 missed the measured gap by 0.3 eV on average.", "The remaining notes are on the crystal's structure and ground state.", "A partly filled 5f shell has several states in r²SCAN, and a calculation can end in one that is up to 0.1 eV per atom above the lowest, with another gap and another ranking of the magnetic orders.", "The ground state's moments on uranium are the spins alone, without the orbital moments that spin–orbit coupling brings. The real moments on uranium, and their order, may be quite different, or they may vanish.", "r²SCAN puts the filled 5f levels of uranium too high and the empty ones too low, so the real gap may be much wider than r²SCAN's.", "r²SCAN+rVV10 can choose the wrong magnetic order, or give one to a crystal that really has none."], "caution": "The crystal's structure or ground state is in some doubt; see the notes after the results.", "values": {"refractive_index_at_long_wavelengths": 2.92, "electronic_permittivity": 8.53, "refractive_index_at_589_nm": 2.78, "refractive_index_at_589_nm_by_polarisation": {"at 16° from b": 2.45, "at 18° from a": 2.85, "nearly perpendicular to the ab plane": 3.1}, "birefringence_at_long_wavelengths": 0.285, "birefringence_at_589_nm": 0.649, "abbe_number": null, "onset_of_direct_absorption_at_1_per_μm_eV": 1.48, "onset_above_band_gap_eV": 0.02, "onset_of_direct_absorption_at_10_per_μm_eV": 1.56, "direct_absorption_at_589_nm_per_μm": 20, "efficiency_of_an_ideal_solar_cell_0.5_μm_thick_by_direct_absorption_percent": 31.8}, "structure": {"cell": {"a": 7.299, "b": 12.633, "c": 8.08, "beta": 107.5}, "sites": [["Tl", "2a", 0, 0, 0], ["Tl", "4g", 0, 0.332, 0], ["Y", "2d", 0, 0.5, 0.5], ["U", "4h", 0, 0.1662, 0.5], ["Se", "4i", 0.2434, 0, 0.711], ["Se", "8j", 0.2331, 0.3364, 0.709]], "relaxed_in": "r²SCAN+rVV10", "starting_structure": "a calculated one from the Alexandria database"}, "ground_state": {"method": "r²SCAN+rVV10", "program": "dft", "energy_above_hull_meV_per_atom": 12, "magnetic_order": "antiferromagnetic"}, "notes_on_the_results": {"notes": ["Every transition is moved up by 0.77 eV, which makes the least direct gap 1.46 eV, as in HSE06. That is also its band gap, to within 0.02 eV.", "The transition across r²SCAN+rVV10's least direct gap is weak: its Kane energy 2|p|²/m is 0.34 eV, as a mean over polarisations. That is summed over the 2 transitions within about 0.03 eV of the lowest. The first transition at that point whose mean Kane energy is 1 eV or more lies 2.58 eV higher.", "Some polarisation reaches 1 per μm at 1.46 eV, and at 1.66 eV all of them do, a spread of 0.20 eV. The first polarisation lies at 7° from b and the last nearly perpendicular to the ab plane, 87° apart.", "Up to 8 eV, the mean ε₂, smoothed by 0.1 eV, has peaks of 6.7 at 1.7 eV and 14 at 5.1 eV.", "Light of 589 nm lies above the direct gap, so the index there is the real part of a complex one, which we haven't tested and which can change fast with the wavelength. The mean index doesn't rise from 656 nm to 486, where it is 2.88 and 2.55, so it has no Abbe number.", "Sunlight (AM1.5G) offers 30.7 mA/cm² above the band gap of 1.45 eV, of which a film 500 nm thick on a mirror, with no reflection at its front, absorbs 29.9. With only the radiative loss of a perfect absorber with that gap, a film's efficiency would be 31.8%. That is as uncertain as the absorption near the edge.", "The shift exceeds the gap that it corrects, so the strength of the absorption near the edge is uncertain. Where that absorption is strong, the index is uncertain too, even at long wavelengths. In a magnet one shift for all transitions is crude, and those within an ion's own shell, which colour many such crystals, are missing. Its magnetic order, with its orbitals, has less symmetry than the given structure, and so adds to any difference between polarisations. Domains, or warmth, would average that part out. With Tl and uranium, spin–orbit coupling could lower the edge by anything from almost nothing to about 1.2 eV, and no value from this spectrum is corrected for that. If p, d or f levels of Tl and uranium form a band edge, spin–orbit coupling mixes them, which can brighten a weak or forbidden transition, though not one that parity forbids, and can shrink the spread between polarisations. r²SCAN+rVV10 misplaces the f levels of uranium, so the transitions from or to them are unreliable.", "The remaining notes are on the crystal's structure and ground state.", "The ground state's band edges weren't searched for again with spin–orbit coupling, so its gap with that may be too wide."]}, "run_times": {"this_property": ["HSE06 single point with band energies, 2 runs (24 atoms, 12 k-points, bands at 8 k-points, spin-polarised): 25 to 45 min each on 32 vCPUs.", "PBEsol+U single point, 2 runs (24 atoms, 4 k-points, spin-polarised): 32 s to 14 min each on 4 vCPUs (Intel Xeon).", "PBEsol+U search for the lowest filling of the orbitals (24 atoms, 4 k-points, spin-polarised, light settings): 4.5 min on 4 vCPUs (Intel Xeon).", "r²SCAN+rVV10 single point with independent-particle optics, with its SCF unconverged, 2 runs (24 atoms, 72 k-points, spin-polarised): 13 min (1 k-point for the optics, 96 empty bands) and 14 min (183 empty bands) on 16 vCPUs.", "r²SCAN+rVV10 single point with independent-particle optics, 2 runs (24 atoms, 72 k-points, spin-polarised): 19 min (1 k-point for the optics, 96 empty bands) and 75 min (183 empty bands, k·p interpolation between the k-points) on 32 vCPUs (Intel Xeon).", "Together these used 96 vCPU-hours."]}}